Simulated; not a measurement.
{"formula": "Mg6Bi3Sb", "space_group": "Cmc2_1", "property": "Bader charges", "method": {"name": "r²SCAN+rVV10, with Bader's analysis of the density", "program": "our DFT code", "known_error": "In our tests on over 100 crystals, our DFT code's and VASP's mean charges of an element differed by 0.01 e in the median, and by about 0.3 e at most, in perchlorates, where our DFT code's match a calculation with all the electrons."}, "notes": ["A Bader charge is not an oxidation state: in a salt it's usually smaller, and in an alloy it also counts how the atoms share the space.", "Our own script averages the atoms' charges, and gives any maximum of the density on a bond between two like atoms of a non-metal or metalloid to those atoms.", "The values leave out spin–orbit coupling.", "The remaining notes are on the crystal's structure and ground state.", "The ground state's two gaps alone don't show whether spin–orbit coupling has inverted the bands.", "Without spin–orbit coupling, the gap in r²SCAN+rVV10 of a compound of Pb, Bi or Po can be far wider than the real one, as it is in PbTe and Bi₂Te₃.", "With spin–orbit coupling a gap in r²SCAN+rVV10 is usually too narrow, unless the bands are inverted, so it needn't be nearer the real one than the gap without."], "structure": {"cell": {"a": 11.742, "b": 13.992, "c": 7.144}, "sites": [["Mg", "4a", 0, 0.0237, 0], ["Mg", "4a", 0, 0.2081, 0.3248], ["Mg", "8b", 0.155, 0.4853, 0.4095], ["Mg", "8b", 0.1601, 0.2548, 0.8982], ["Bi", "4a", 0, 0.3911, 0.137], ["Bi", "8b", 0.2072, 0.1126, 0.1841], ["Sb", "4a", 0, 0.1534, 0.6925]], "relaxed_in": "r²SCAN+rVV10", "starting_structure": "a calculated one from the Alexandria database"}, "values": {"mean_charges_e": {"Mg": 1.53, "Bi": -2.31, "Sb": -2.25}, "mean_basin_volumes_Å3": {"Mg": 8.7, "Bi": 61.2, "Sb": 58.0}}, "ground_state": {"method": "r²SCAN+rVV10", "program": "our DFT code", "energy_above_hull_meV_per_atom": 51, "magnetic_order": "none"}, "run_times": {"this_property": ["Our DFT code, r²SCAN+rVV10 single point with Bader charges (20 atoms, 64 k-points): 28 s on 16 vCPUs (AMD EPYC)."]}}